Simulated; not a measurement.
{"formula": "CeRhIn5", "space_group": "P4/mmm", "property": "relaxed structure and ground state", "method": {"name": "PBE0", "program": "dft", "in_general": "The crystal is relaxed with density functional theory in a plane-wave PAW code, using PBE0, a hybrid functional with a quarter of exact exchange, with spin. DFT starts from a learned potential's guess (PET-MAD or PET-OMat) where that lies near the starting structure, and from the starting structure too where the guess goes far. A few collinear magnetic orders are tried wherever a moment survives, and the relaxation keeps the starting symmetry unless such an order lowers it. All this is at 0 K, for perfectly ordered crystals, without zero-point energy, spin–orbit coupling, a Hubbard U or long-range dispersion forces. Here r²SCAN relaxes each crystal first and searches its magnetic orders. PBE0 then relaxes it again on a coarser k-mesh, and its energy is corrected to the usual mesh by the change that r²SCAN shows between the two. In HSE06, where we tested it, that leaves an error of about 2 meV per atom in an insulator, and up to 20 in a metal. Where both functionals give a crystal no moments and a gap of over 0.15 eV, and r²SCAN shows that the coarser mesh displaces its structure, that is corrected in the same way.", "caveats": ["Elemental Ce has several states of the f electrons in PBE0, and we haven't checked that the lowest is found. So a formation energy is less sure than usual."]}, "notes": ["Ce's 4f electrons are in the valence. Functionals often place such levels poorly, and we haven't tested PBE0 on them.", "Elemental Ce has several states of the f electrons in PBE0, and we haven't checked that the lowest is found. So a formation energy is less sure than usual."], "structure": {"cell": {"a": 4.675, "c": 7.574}, "sites": [["Ce", "1a", 0, 0, 0], ["Rh", "1b", 0, 0, 0.5], ["In", "1c", 0.5, 0.5, 0], ["In", "4i", 0, 0.5, 0.3052]], "relaxed_in": "PBE0", "starting_structure": "a calculated one from the Materials Project", "before_relaxation": {"space_group": "P4/mmm", "cell": {"a": 4.696, "c": 7.536}, "sites": [["Ce", "1a", 0, 0, 0], ["Rh", "1b", 0, 0, 0.5], ["In", "1c", 0.5, 0.5, 0], ["In", "4i", 0, 0.5, 0.3048]]}}, "values": {"volume_Å3_per_atom": 23.65, "density_g_per_cm3": 8.2, "formation_energy_eV_per_atom": -0.667, "band_gap_eV": 0.0, "magnetic_order": "ferromagnetic", "net_spin_moment_μB_per_formula_unit": 1.03, "largest_atomic_spin_moment_μB": 0.99}, "notes_on_the_results": {"notes": ["Relaxed CeRhIn₅: space group P4/mmm, 7 atoms in the primitive cell, 23.65 Å³ per atom, 8.20 g/cm³", "Neighbours: Ce has 12 In (8 at 3.29 and 4 at 3.31 Å). Rh has 8 In at 2.76 Å [cube]. In1 has 8 In at 3.29 Å and 4 Ce at 3.31 Å [cuboctahedron]. In2 has 2 Rh at 2.76 Å, 7 In (1 at 2.95, 2 at 3.29 and 4 at 3.31 Å) and 2 Ce at 3.29 Å. The shortest Ce–Rh distance is 3.79 Å.", "Formation energy: −0.667 eV per atom, from double hcp Ce (space group P6_3/mmc, ferromagnetic in the lowest state that our search found in PBE0; PBE0 puts this form 16 meV per atom lower than fcc Ce), fcc Rh (space group Fm-3m) and tetragonal In (space group I4/mmm).", "Magnetism: undecided, since PBE0 can't rank its best parallel and opposed orders. The results here are for the one that is ferromagnetic, with a net moment of 1.03 μB per formula unit (μ₀M = 0.073 T). The moments within atomic spheres, whose radii are about 0.4 of each atom's shortest bond and so grow with it, are Ce 0.99 μB. r²SCAN searched the magnetic orders from seven collinear starts, and its best with opposed spins was then relaxed in PBE0 too. In PBE0 that lies 1.9 meV per Ce above parallel spins, give or take 350 on these k-meshes, which is too little to rank them. In r²SCAN itself, the best order with opposed spins lies 11.6 meV per Ce below parallel spins.", "PBE0 began from r²SCAN's result, and ran on a coarser k-mesh. r²SCAN doesn't end in one state on that mesh and on the usual one, so it can't correct the energy for that mesh, which may leave it off by up to 50 meV per atom.", "r²SCAN had relaxed the crystal to 23.62 Å³ per atom.", "Band gap (PBE0): none, so it is a metal."]}, "run_times": {"this_calculation": ["r²SCAN single point, 11 runs: from 22 s (7 atoms, 64 k-points, spin-polarised) to 13 min (14 atoms, 128 k-points, spin-polarised, light settings) on 4 vCPUs, summing to 51 min.", "r²SCAN single point, 4 runs (spin-polarised): from 56 s (14 atoms, 256 k-points) to 3.6 min (7 atoms, 512 k-points) on 16 vCPUs, summing to 6.7 min.", "r²SCAN relaxation (7 atoms, 256 k-points, spin-polarised, 5 steps): 2.0 min on 16 vCPUs (AMD EPYC).", "PBE0 single point, 4 runs (spin-polarised): from 69 s (7 atoms, 64 k-points) to 11 min (14 atoms, 32 k-points) on 16 vCPUs (AMD EPYC), summing to 17 min.", "PBEsol+U single point, 4 runs (spin-polarised): from 10 s (7 atoms, 18 k-points) to 23 s (14 atoms, 9 k-points) on 4 vCPUs (Intel Xeon), summing to 60 s.", "PBEsol+U search for the lowest filling of the orbitals, 2 runs (spin-polarised, light settings): 15 s (7 atoms, 18 k-points) and 28 s (14 atoms, 9 k-points) on 4 vCPUs (Intel Xeon).", "PBE0 relaxation, 2 runs (spin-polarised, 4 steps): 8.8 min (7 atoms, 64 k-points) and 17 min (14 atoms, 32 k-points) on 16 vCPUs (AMD EPYC).", "Together these used 17 vCPU-hours."]}}